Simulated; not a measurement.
{"reaction": "[Sn(H₂PO₄)(OH)₃(H₂O)₂] ⇌ [Sn(HPO₄)(OH)₃(H₂O)₂]⁻ + H⁺", "what": "Loss of a proton from Sn(IV) with 1 × phosphate, at a net charge of 0", "ligand": {"name": "phosphate", "as_a_neutral_molecule": "H₃PO₄", "SMILES_without_its_movable_protons,_and_with_its_donors_numbered": "[O-:1]P([O-:2])([O-:3])=[O:4]"}, "about": "An equilibrium in water at 25 °C and infinite dilution, of the sort that decides what wet etches, cleans and polishes dissolve and keep in solution. A complex here has one central atom, and is given in its lowest form found, with whatever number of bound waters that has. Ions and ligands are crossed to fill series, so many of these species would really precipitate, polymerise or react further, or form too slowly to be seen, and none of that is considered.", "series": ["Loss of a proton from M(IV) with 1 × phosphate, at a net charge of 0", "Loss of a proton from Sn(IV) with 1 × L, at a net charge of 0", "Loss of a proton from Sn(IV) with n × phosphate, at a net charge of 0", "Loss of a proton from Sn(IV) with 1 × phosphate, at a net charge of q"], "method": {"solvent": "There are two models of the water, both inside a continuum. The fuller one gives each solute 12 explicit outer waters, beyond any that are bound to its centre. The other has no outer waters. The continuum has no hydrogen bonds, and hydrates small or highly charged ions too weakly, so without outer waters a reaction that neutralises charge is often too favourable by many powers of ten.", "structures": "The learned potential OrbMol-v2, with a cheap continuum and corrections from DFT, searched the number of bound waters, the donors, the protons' places, the shape and the conformation. The lowest forms were then relaxed in B3LYP-D4 by PySCF, in C-PCM water with SMD's radii, with def2-SVP on H to F, def2-TZVP on heavier atoms (less the main groups' f functions), and diffuse functions on N, chalcogens and halogens. They were ranked by their free energy in ωB97M-V, the main method, less 8 kJ/mol for each bound water, which is our estimate of its gain from outer waters. The lowest was given outer waters, as were any close second and any likely form with one or two more bound waters, which may last only among outer ones. The lowest of those was then taken, by that method and the potential's vibrations, or by DFT's own where those were in doubt. It's used in every method. The model with no outer waters uses the form from which that cluster was begun, which needn't be its own lowest. Except under its clusters, a species is described below as it is with no outer waters.", "outer_waters": "The learned potential searched about 250 arrangements of the outer waters on that form, and B3LYP-D4 relaxed the whole of the likeliest cluster in which the solute keeps its protons and ligands. Its vibrations are from one-sided differences of DFT's forces, less the potential's estimate of their anharmonic error. A solute X has the chemical potential of X(H₂O)₁₂, less that of (H₂O)₁₂ at a twelfth of the liquid's concentration. One minimum so stands for the liquid's many arrangements. Bound waters may come off as it relaxes, which leaves more than 12 outer ones, and those further ones are subtracted at water's own chemical potential. The solute's conformation isn't searched again among the waters, so it may keep an inner hydrogen bond that they would really open. A free ligand, or an ion with only water's ligands, usually has the mean of two or three independent searches. Any CCSD(T) value with outer waters is ωB97M-V's, plus what CCSD(T) changes in the reaction without them, in which each proton is for this counted as H₃O⁺ less H₂O. There is none if a species has another form among the waters.", "free_energies": "All methods share the terms for nuclear motion: a rigid rotor with B3LYP-D4's unscaled harmonic vibrations, from differences of its forces, with Grimme's free-rotor entropy for modes under about 100 cm⁻¹. Small imaginary wavenumbers, which waters' nearly free turns often give, count as real. The terms include the spin's multiplicity and the symmetry number, which for a complex and its clusters is that of its donors on the nearest ideal polyhedron, halved if it's chiral and its ligand isn't. A linear complex has the whole molecule's, if that is larger. Other forms, conformers and orbital degeneracy aren't counted. Solutes are at 1 mol/L, and water is the pure liquid.", "energies": "Final energies are single points by PySCF, in the def2-TZVPD basis with density fitting, in SMD's continuum of water at 25 °C, with SMD18's radii for Br and I and at least 2 Å for each metal. Elements past Kr have def2's scalar-relativistic core potentials, and there is no other relativity, no spin–orbit coupling and no counterpoise correction. The second continuum is C-PCM, with 1.2 times the van der Waals radii (1.32 Å for H, and at least 2.4 Å for metals) and no surface tensions. The values in a vacuum are on the same structures. There most ions with two or more negative charges don't bind their last electrons, which only the basis holds in. CCSD(T) is a composite estimate of its basis limit in a vacuum, with ωB97M-V's solvation energy added: Hartree–Fock in quadruple zeta, MP2's correlation extrapolated from triple and quadruple zeta (both by PySCF), and Psi4's DLPNO-CCSD(T) less its local MP2 in triple zeta, with its normal cut-offs, but for a tight one on pairs and looser ones on triples. The bases are jun-cc-pV(n+d)Z for H, B to F and Al to Cl, cc-pwCVnZ for the d block, and aug-cc-pwCVnZ less its highest diffuse shell for the heavier p block, with core potentials from Cu on. The d block's outer cores and the heavier p block's d shells are correlated, and other cores are frozen. On 14 small reactions of ours, the local approximation was 0.014 eV (0.6% of their mean size) from canonical CCSD(T) on average, and at most 0.04 eV (3%), and bound every complex a little too weakly.", "water": "With outer waters, a water molecule's chemical potential is the step from (H₂O)₁₂ to (H₂O)₁₃, by the means of about 16 searches of each. Without them, it's that of one molecule in the continuum, at 55.34 mol/L.", "protons": "With outer waters, the proton's chemical potential is calculated, as the step from (H₂O)₁₂ to H⁺(H₂O)₁₂. Without them it isn't calculated: its hydration free energy is −1112.5 kJ/mol, which Tissandier and colleagues derived from measurements (as given by Kelly, Cramer and Truhlar, J. Phys. Chem. B 111, 408).", "properties": "Charges, spins and Wiberg's bond orders are of ωB97M-V's orbitals in SMD, in intrinsic atomic orbitals that are built on the free atoms' Hartree–Fock orbitals. The frontier levels are that calculation's too, where the lowest empty one is often a diffuse state, and the dipole is about the centre of mass.", "tests": "Of 464 species that were searched again with twice the starts, 13 came out over 14 kJ/mol lower with outer waters, which is 2.5 powers of ten in a constant, and 13 as much higher. The largest fall was 25 kJ/mol. Of 925 searches of outer waters on ions that had several, 1 ended over 25 kJ/mol above their middle one, or the lower of two. Such a stray is left out, but wouldn't be noticed in a complex with a ligand, which nearly always has only one. In 189 reactions with no outer waters, ωB97M-V/def2-QZVPPD was 2.9 kJ/mol from the main method on average (4.2% of their free energies' mean size). In 189 reactions with no outer waters, ωB97M-V by Psi4 was 0.9 kJ/mol from the main method on average (1.3% of their free energies' mean size).", "runs": "The runs below include those on rival forms, whose warnings needn't apply to the forms that are used."}, "results": [{"model": "with 12 outer waters", "equation": "[Sn(H₂PO₄)(OH)₃(H₂O)₂] ⇌ [Sn(HPO₄)(OH)₃(H₂O)₂]⁻ + H⁺", "known_error": "Against 183 pKa values of complexes and oxoacids that were measured, or follow from measured constants, ωB97M-V's values with 12 outer waters were 1.6 powers of ten off on average (26% of their mean size), with a mean error of −0.3. The other methods' average misses were: PBE0-D3(BJ) 2.2, r²SCAN-D4 2.6, CCSD(T) 2.1 (on 81). Between like-charged cases that differ only in the ion or the ligand, the 1548 changes were off by 55% of their measured mean size, and 90% of the 1221 of a power of ten or more had the right sign. Within one oxidation state, the 563 changes were off by 80% of their measured mean size, and 85% of the 362 of a power of ten or more had the right sign. The check of ωB97M-V, whose marks were 2 powers of ten, 50% and 85%, was missed. For the 50 with this case's charges, the mean error was −1.0, with a standard deviation of 2.2. For the 2 with this ion, the mean error was −1.9. For the 10 with this ligand, the mean error was −2.0, with a standard deviation of 2.0.", "scatter": "Independent searches of one solute's outer waters scatter by about 6 kJ/mol, which here is a standard deviation of about 1.4 in the value.", "pKa": {"ωB97M-V": 3.0, "PBE0-D3(BJ)": 1.6, "r²SCAN-D4": 1.5, "CCSD(T)": 3.8}, "agreement": "The 4 methods agree in sign, and span 2.3, or 77% of ωB97M-V's value. They share the structures and the model of the water, whose errors aren't in that spread."}, {"model": "with no outer waters", "equation": "[Sn(H₂PO₄)(OH)₃(H₂O)₂] ⇌ [Sn(HPO₄)(OH)₃(H₂O)₂]⁻ + H⁺", "known_error": "Against 184 pKa values of complexes and oxoacids that were measured, or follow from measured constants, ωB97M-V's values with no outer waters were 3.7 powers of ten off on average (61% of their mean size), with a mean error of −1.6. The other methods' average misses were: PBE0-D3(BJ) 3.7, r²SCAN-D4 3.6, LC-ωPBE-D3(BJ) 3.8, CCSD(T) 4.3 (on 98). Between like-charged cases that differ only in the ion or the ligand, the 1583 changes were off by 91% of their measured mean size, and 87% of the 1256 of a power of ten or more had the right sign. Within one oxidation state, the 564 changes were off by 118% of their measured mean size, and 85% of the 363 of a power of ten or more had the right sign. The check of ωB97M-V, whose marks were 2 powers of ten, 50% and 85%, was missed. For the 51 with this case's charges, the mean error was −1.4, with a standard deviation of 3.9. For the 2 with this ion, the mean error was −1.9. For the 10 with this ligand, the mean error was −1.8, with a standard deviation of 1.5.", "pKa": {"ωB97M-V": 0.3, "PBE0-D3(BJ)": 2.7, "r²SCAN-D4": 1.5, "LC-ωPBE-D3(BJ)": 2.7, "CCSD(T)": 2.7}, "agreement": "The 5 methods agree in sign, and span 2.4. They share the structures and the model of the water, whose errors aren't in that spread.", "in_another_continuum": {"ωB97M-V in C-PCM": 0.0}}], "free_energy's_parts_kJ_per_mol": {"ωB97M-V energy in a vacuum": 1207.6, "ωB97M-V SMD solvation": -42.0, "the protons' cited hydration": -1112.5, "B3LYP-D4 nuclear motion, with spin and symmetry": -51.4, "total with no outer waters": 1.7, "ωB97M-V change to the model with outer waters": 15.5, "total with 12 outer waters": 17.2}, "species": [{"species": "[Sn(H₂PO₄)(OH)₃(H₂O)₂]", "spin": "singlet", "coordination_number": 6, "shape": "octahedral", "opposite_each_other": ["H₂O and OH", "H₂O and phosphoryl O of H₂PO₄", "OH and OH"], "bonds_to_the_centre": [{"donor": "phosphoryl O of H₂PO₄", "B3LYP-D4_lengths_Å": [2.089], "ωB97M-V_bond_orders": [0.45]}, {"donor": "OH", "B3LYP-D4_lengths_Å": [1.996, 2.032, 2.041], "ωB97M-V_bond_orders": [0.66, 0.58, 0.57]}, {"donor": "H₂O", "B3LYP-D4_lengths_Å": [2.229, 2.239], "ωB97M-V_bond_orders": [0.31, 0.3]}], "ωB97M-V_charges_e": {"Sn": 1.98, "H₂PO₄": -0.87, "H₂O, on average": 0.2, "OH, on average": -0.51}, "the_ligands'_movable_protons_are_on": {"phosphoryl O": 2}, "most_positive_proton": {"on": "O", "ωB97M-V_charge_e": 0.449, "B3LYP-D4_bond_length_Å": 0.974}, "ωB97M-V_levels_eV": {"highest filled": -10.887, "lowest empty": 0.116}, "ωB97M-V_dipole_D": 26.44, "ωB97M-V_SMD_solvation_energy_kJ_per_mol": -288.1, "CCSD_T1_diagnostic": 0.014, "B3LYP-D4_zero_point_energy_kJ_per_mol": 338.0, "symmetry_number": 1, "searched": {"relaxations by the learned potential": 660, "constitutions ranked by DFT": 57, "forms that DFT began to relax": 12}, "B3LYP-D4_harmonic_wavenumbers_cm⁻¹": "45 79 96 115 135 153 154 162 180 190 200 207 214 228 236 256 278 305 319 332 374 385 484 490 491 494 519 531 553 592 680 716 778 796 848 855 893 907 909 967 1200 1266 1320 1571 1579 3015 3067 3706 3720 3775 3778 3780 3782 3794", "B3LYP-D4_atoms_Å": "Sn 0.000 0.000 0.000; O 1.337 1.554 -0.406; P 2.610 1.414 -1.283; O 3.486 0.266 -0.613; O 2.123 0.855 -2.691; O 3.415 2.641 -1.465; O -1.286 -1.735 0.589; O -0.042 -0.494 -1.980; O 1.573 -1.165 0.545; O 0.104 0.627 2.136; O -1.634 1.145 0.060; H 2.905 -0.410 -0.148; H 1.312 0.264 -2.595; H -0.943 -2.300 1.306; H -2.201 -1.504 0.832; H -0.031 -1.454 -2.127; H 1.481 -2.072 0.211; H 0.532 -0.003 2.742; H -0.736 0.891 2.552; H -2.017 1.217 -0.829", "its_clusters_with_outer_waters": [{"hydrogen_bonds_given_to_the_outer_waters": 7, "hydrogen_bonds_taken_from_them": 7, "ωB97M-V_charge_on_them_e": 0.11, "B3LYP-D4_bonds_to_the_centre_Å": {"phosphoryl O of H₂PO₄": [2.105], "OH": [2.026, 2.061, 2.061], "H₂O": [2.136, 2.17]}, "ωB97M-V_chemical_potential_less_that_with_no_outer_waters_kJ_per_mol": -40.7}], "the_first_cluster's_B3LYP-D4_atoms_Å": "Sn 0.000 0.000 0.000; O 1.191 1.734 0.069; P 2.362 2.008 -0.889; O 3.387 0.802 -0.699; O 1.806 1.906 -2.369; O 3.044 3.317 -0.690; O -1.111 -1.823 0.059; O -0.028 0.035 -2.061; O 1.746 -1.088 0.117; O 0.057 0.065 2.169; O -1.645 1.167 0.186; H 2.898 -0.011 -0.333; H 1.085 1.196 -2.432; H -1.010 -2.407 0.877; H -2.106 -1.740 -0.157; H 0.404 -0.780 -2.397; H 1.770 -1.702 -0.651; H 0.547 -0.696 2.579; H -0.852 0.162 2.576; H -2.211 1.085 -0.608; O -2.494 0.654 2.662; H -2.359 0.900 1.708; H -2.476 1.525 3.128; O -2.733 0.413 -2.363; H -1.765 0.259 -2.494; H -3.021 0.991 -3.084; O 1.600 -2.076 2.619; H 1.889 -1.856 1.695; H 2.397 -2.132 3.167; O 1.287 4.961 0.776; H 1.946 4.424 0.280; H 1.684 5.088 1.651; O -2.204 3.248 3.574; H -1.494 3.342 4.227; H -1.796 3.508 2.707; O -4.730 -0.722 1.802; H -5.487 -0.121 1.737; H -4.017 -0.193 2.232; O -0.760 -3.378 2.146; H 0.106 -3.038 2.472; H -1.392 -3.185 2.856; O -1.262 3.773 1.069; H -0.341 4.096 0.949; H -1.297 2.867 0.681; O -3.605 -1.554 -0.571; H -3.513 -0.819 -1.215; H -4.061 -1.181 0.224; O 3.960 -0.728 -3.071; H 3.871 -0.094 -2.331; H 3.873 -0.186 -3.871; O 5.665 3.655 -1.518; H 4.739 3.528 -1.210; H 6.203 3.175 -0.873; O 1.692 -2.161 -2.479; H 1.665 -3.036 -2.895; H 2.522 -1.728 -2.798"}, {"species": "[Sn(HPO₄)(OH)₃(H₂O)₂]⁻", "spin": "singlet", "coordination_number": 6, "shape": "octahedral", "opposite_each_other": ["H₂O and OH", "H₂O and OH", "OH and phosphoryl O of HPO₄"], "bonds_to_the_centre": [{"donor": "phosphoryl O of HPO₄", "B3LYP-D4_lengths_Å": [2.081], "ωB97M-V_bond_orders": [0.47]}, {"donor": "OH", "B3LYP-D4_lengths_Å": [2.018, 2.021, 2.023], "ωB97M-V_bond_orders": [0.61, 0.6, 0.6]}, {"donor": "H₂O", "B3LYP-D4_lengths_Å": [2.253, 2.261], "ωB97M-V_bond_orders": [0.3, 0.3]}], "ωB97M-V_charges_e": {"Sn": 1.96, "HPO₄": -1.42, "OH, on average": -0.58, "H₂O, on average": 0.1}, "the_ligands'_movable_protons_are_on": {"phosphoryl O": 1}, "most_positive_proton": {"on": "O", "ωB97M-V_charge_e": 0.432, "B3LYP-D4_bond_length_Å": 0.972}, "ωB97M-V_levels_eV": {"highest filled": -10.077, "lowest empty": 0.356}, "ωB97M-V_dipole_D": 6.82, "ωB97M-V_SMD_solvation_energy_kJ_per_mol": -330.1, "CCSD_T1_diagnostic": 0.0141, "B3LYP-D4_zero_point_energy_kJ_per_mol": 304.8, "symmetry_number": 1, "searched": {"relaxations by the learned potential": 220, "constitutions ranked by DFT": 21, "forms that DFT began to relax": 9}, "other_forms": [{"form": "[Sn(H₂PO₄)(OH)₄(H₂O)]⁻", "spin": "singlet", "shape": "octahedral", "donors": {"phosphoryl O of H₂PO₄": 1, "H₂O": 1, "OH": 4}, "the_ligands'_movable_protons_are_on": {"phosphoryl O": 2}, "free_energy_above_it_with_no_outer_waters_kJ_per_mol": {"ωB97M-V": -1.2, "PBE0-D3(BJ)": -0.4, "r²SCAN-D4": -1.8, "LC-ωPBE-D3(BJ)": -0.2}}, {"form": "[Sn(H₂PO₄)(OH)₄]⁻", "spin": "singlet", "shape": "trigonal bipyramidal", "donors": {"phosphoryl O of H₂PO₄": 1, "OH": 4}, "the_ligands'_movable_protons_are_on": {"phosphoryl O": 2}, "free_energy_above_it_with_no_outer_waters_kJ_per_mol": {"ωB97M-V": 4.6, "PBE0-D3(BJ)": 1.7, "r²SCAN-D4": 9.2, "LC-ωPBE-D3(BJ)": 2.0}}], "B3LYP-D4_harmonic_wavenumbers_cm⁻¹": "48 97 101 118 127 144 159 161 170 182 186 196 198 205 230 264 291 303 324 403 407 427 438 481 531 533 540 553 561 691 707 828 831 841 865 928 999 1029 1036 1064 1130 1582 1594 2856 2922 3757 3773 3775 3786 3792 3793", "B3LYP-D4_atoms_Å": "Sn 0.000 0.000 0.000; O -0.947 -1.510 -1.074; P -0.396 -2.945 -1.396; O -1.582 -3.680 -2.198; O 0.830 -2.824 -2.280; O -0.215 -3.727 -0.114; O -0.377 1.429 -1.382; O 1.778 -0.632 -1.246; O 1.313 0.982 1.181; O 0.561 -1.706 1.360; O -1.626 0.346 1.144; H -1.718 -3.335 -3.096; H 1.566 -1.499 -1.731; H 0.315 -2.591 0.932; H 0.273 1.392 -2.101; H 2.590 -0.780 -0.733; H 1.493 1.860 0.809; H 1.507 -1.750 1.578; H -2.393 -0.136 0.798", "forms_compared_with_outer_waters": {"about": "Each is from its own search, and as DFT left it. Their free energies are by ωB97M-V and the learned potential's vibrations, and are unsure by about 10 kJ/mol. ", "forms": [{"form": "[Sn(HPO₄)(OH)₃(H₂O)₂]⁻", "spin": "singlet", "shape": "octahedral", "donors": {"phosphoryl O of HPO₄": 1, "OH": 3, "H₂O": 2}, "the_ligands'_movable_protons_are_on": {"phosphoryl O": 1}, "free_energy_kJ_per_mol": 0}, {"form": "[Sn(H₂PO₄)(OH)₄(H₂O)]⁻", "spin": "singlet", "shape": "octahedral", "donors": {"phosphoryl O of H₂PO₄": 1, "H₂O": 1, "OH": 4}, "the_ligands'_movable_protons_are_on": {"phosphoryl O": 2}, "free_energy_kJ_per_mol": 1}]}, "its_clusters_with_outer_waters": [{"hydrogen_bonds_given_to_the_outer_waters": 5, "hydrogen_bonds_taken_from_them": 8, "ωB97M-V_charge_on_them_e": -0.18, "B3LYP-D4_bonds_to_the_centre_Å": {"phosphoryl O of HPO₄": [2.063], "OH": [2.032, 2.04, 2.046], "H₂O": [2.173, 2.217]}, "ωB97M-V_chemical_potential_less_that_with_no_outer_waters_kJ_per_mol": -32.2}], "the_first_cluster's_B3LYP-D4_atoms_Å": "Sn 0.000 0.000 0.000; O -0.559 -1.373 -1.435; P -0.082 -2.846 -1.652; O -0.950 -3.380 -2.860; O 1.383 -2.860 -2.073; O -0.338 -3.654 -0.387; O 0.132 1.527 -1.346; O 2.038 -0.644 -0.590; O 0.904 0.996 1.542; O -0.075 -1.708 1.341; O -1.950 0.344 0.458; H -1.936 -3.096 -2.810; H 2.058 -1.504 -1.079; H -0.167 -2.568 0.825; H 0.909 1.434 -1.953; H 2.706 -0.628 0.148; H 0.927 1.953 1.324; H 0.595 -1.840 2.081; H -2.084 1.253 0.766; O -3.409 -2.624 -2.725; H -3.446 -1.703 -2.355; H -3.858 -3.195 -2.054; O 0.795 3.585 0.303; H 0.500 2.950 -0.401; H 0.002 4.091 0.534; O -4.520 -4.254 -0.817; H -3.720 -4.768 -0.532; H -5.128 -4.914 -1.183; O 3.153 -4.232 -0.492; H 2.688 -4.385 0.343; H 2.493 -3.764 -1.057; O -2.223 -5.531 -0.118; H -1.516 -4.836 -0.213; H -2.193 -5.797 0.813; O 2.169 1.355 -3.201; H 3.034 1.456 -2.775; H 2.156 0.420 -3.528; O 0.772 0.458 4.168; H 1.439 1.012 4.600; H 0.782 0.734 3.211; O 2.002 -1.208 -4.132; H 2.816 -1.541 -4.536; H 1.797 -1.842 -3.396; O 3.431 -0.070 1.603; H 2.597 0.448 1.734; H 4.114 0.590 1.413; O -1.805 1.499 -3.240; H -2.089 2.415 -3.377; H -1.104 1.548 -2.534; O 1.537 -2.026 3.398; H 1.158 -2.704 3.977; H 1.323 -1.160 3.832; O -3.548 -0.066 -1.741; H -3.031 0.026 -0.902; H -3.032 0.494 -2.366"}], "run_times": ["a search by a learned potential (OrbMol-v2, with a cheap continuum), with single points by B3LYP-D4 in C-PCM water in PySCF (20 atoms): 295 s on 16 vCPUs (AMD EPYC).", "relaxation of the likeliest forms by B3LYP-D4 in C-PCM water, in PySCF, 4 runs (17 to 20 atoms): 144 to 870 s each on 8 vCPUs (AMD EPYC, Intel Xeon).", "a search by a learned potential (OrbMol-v2, with a cheap continuum), with single points and forces by B3LYP-D4 in C-PCM water in PySCF, 3 runs (19 to 20 atoms): 319 to 416 s each on 16 vCPUs (AMD EPYC, Intel Xeon).", "a search by a learned potential (OrbMol-v2, with a cheap continuum), with single points by B3LYP-D4 in C-PCM water in PySCF (3 atoms): 18 s on 8 vCPUs (AMD EPYC).", "relaxation of the likeliest forms by B3LYP-D4 in C-PCM water, in PySCF (3 atoms): 17 s on 4 vCPUs (AMD EPYC).", "vibrations by B3LYP-D4 in C-PCM water, in PySCF (3 atoms): 5 s on 4 vCPUs (AMD EPYC).", "def2-TZVPD single points in PySCF, in four functionals in SMD water, and in ωB97M-V also in C-PCM and a vacuum, 10 runs (3 to 20 atoms): 11 to 626 s each on 4 vCPUs (AMD EPYC).", "vibrations by B3LYP-D4 in C-PCM water, in PySCF, 4 runs (16 to 20 atoms): 370 to 487 s each on 16 vCPUs (AMD EPYC).", "a search of outer waters by a learned potential (OrbMol-v2, with a cheap continuum), 3 runs (55 to 56 atoms): 1,043 to 1,114 s each on 32 vCPUs (AMD EPYC).", "relaxation with outer waters by B3LYP-D4 in C-PCM water, in PySCF, 3 runs (55 to 56 atoms): 774 to 1,407 s each on 16 vCPUs (Intel Xeon).", "vibrations with outer waters by B3LYP-D4 in C-PCM water, in PySCF, 6 runs (55 to 56 atoms): 1,676 to 3,764 s each on 32 vCPUs (AMD EPYC).", "def2-TZVPD single points in PySCF, in three functionals in SMD water, 3 runs (55 to 56 atoms): 822 to 955 s each on 32 vCPUs (AMD EPYC, Intel Xeon)."]}